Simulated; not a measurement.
{"formula": "RbH2PO4", "space_group": "I-42d", "property": "the elastic constants, and the bulk, shear and Young's moduli", "method": {"name": "small strains, starting from the crystal as relaxed in MS2", "program": "VASP 6.6.1", "run_in": "MS2", "as_run": ["VASP strained the relaxed crystal, in MS2."], "in_general": "The cell is strained slightly along each independent direction, its atoms are relaxed, and the elastic constants are read from the stresses, in the ground state's own method and magnetic order. The moduli are Hill's means for a dense polycrystal at 0 K. They say how a perfect crystal gives at first, and nothing of when it yields or breaks. Our DFT code, VASP or ABINIT gives the forces and stresses, and our own scripts fit the constants to them. Outside our DFT code they also relax the atoms, and they correct VASP's stress for its cutoff.", "caveats": ["In the real crystal, the H of each of the shortest hydrogen bonds lies in one of two places at random. Here it lies midway between them."]}, "notes": ["VASP strained the relaxed crystal, in MS2."], "caution": "Some of these results are doubtful; see the notes after them.", "values": {"bulk_modulus_in_GPa": null, "shear_modulus_in_GPa": null, "Young's_modulus_in_GPa": null}, "structure": {"cell": {"a": 7.585, "c": 7.257}, "sites": [["Rb", "4a", 0, 0, 0], ["H", "8d", 0.3659, 0.25, 0.125], ["P", "4b", 0, 0, 0.5], ["O", "16e", 0.0914, 0.6401, 0.8713]], "relaxed_in": "MS2", "starting_structure": "a calculated one from the Materials Project"}, "notes_on_the_results": {"notes": ["Stiffness: a strain of about 1% moves atoms by up to 0.30 Å, and that cell ends about 38 meV per atom below the relaxed crystal. So the crystal is unstable, or only a small barrier keeps it from a lower structure, and there are no reliable elastic constants. Atoms of the site H move furthest, one of them roughly along b, under the strain ε₃ = +1%, ε₆ = −1.5% (x along a and y in the plane of a and b).", "A linear fit to the stresses all the same gives, in GPa, C₁₁ = 76.1, C₁₂ = −11.3, C₁₃ = 17.6, C₃₃ = 53.2, C₄₄ = 8.7, C₆₆ = 0.8 (atoms relaxed under strains of about 1%, x along a and y in the plane of a and b). Hill's mean of those gives a bulk modulus of 28.1 GPa and a shear modulus of 9.5 GPa. These numbers may be far off, and don't count as results.", "That fit includes the lower structure's stress, so its numbers aren't this crystal's."]}, "run_times": {"this_calculation": ["The learned potential PET-OMat, finite-difference Hessian to precondition DFT's relaxation, 4 runs (16 atoms): 7 to 8 s each on 4 vCPUs (Intel Xeon), summing to 31 s.", "VASP, MS2 relaxation in a fixed cell for the elastic constants, 4 runs (16 atoms, 5×5×5 k-mesh): from 13 min (11 steps) to 21 min (12 steps) on 16 vCPUs (AMD EPYC), summing to 72 min.", "Together these used 19 vCPU-hours."]}}